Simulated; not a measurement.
{"material": "amorphous La₆₀Hf₄₀ oxynitride with 7% N", "family": "amorphous high-κ oxides", "design": {"base": "Hf", "second": "La", "second_percent": 60, "third": null, "third_percent": 0, "fourth": null, "fourth_percent": 0, "nitrogen": 7}, "nominal_atomic_percent": {"Hf": 15.14, "La": 22.71, "N": 4.35, "O": 57.81}, "method": "One cell of this glass, which learned potentials quenched from the melt and DFT then relaxed. One cell's values scatter about the glass's. Springs kept the hot anions from pairing. So fast a quench leaves more disorder than a real glass has, and the composition may really crystallise or unmix. VASP then calculated the cells in r²SCAN+rVV10 at one k-point, without spin. A cell counts as relaxed if no force is over 0.15 eV/Å. A learned potential proposes how the ions follow a strain or a field, and directions in which it slides are pinned. That can leave one cell's modulus a fifth too high. The moduli are Voigt's averages, an upper bound. Neighbours are counted within 1.32 times the cation's usual distance to its three nearest anions, and their means are over the cations. The mean bond length averages each kind of bond's median. The formation energy is from the elements' crystals and molecules, whose runs had their own cutoff and k-meshes, with no correction. The electrons' responses are plain r²SCAN's. The spectrum is of independent electrons on a finer mesh, with the empty bands raised by HSE06's shift. Tauc's line is fitted where α is 30,000 to 200,000 per cm, and no gap is given where it ends well below the cells' lowest transitions. The index is at 633 nm, from ε∞ in a finite field, with that spectrum's dispersion.", "check_against_measurements": {"summary": "Against measurements on dense films and bulk glasses of oxides and oxynitrides, this method's mean error, and its root-mean-square error in a change, were: density 1% low and 5% (45 cases); Young's modulus 18% low and 21% (29 cases); index 1% high and 3% (34 cases); dielectric constant κ 3% low and 37% (76 cases); Tauc gap 13% low and 23% (31 cases, and 1 with no value). Over amorphous materials of all sorts, they were 1% high and 2% for 50 bond lengths, and 1% high and 13% for 53 coordination numbers. No formation energy or thermal conductivity was compared.", "properties": {"density": {"bar": "met", "least_change_taken_as_resolved": "12%"}, "Young's modulus": {"bar": "missed, with an error in a change of 21% (23% among films), against a bar of 11% and 64% for predicting no change", "least_change_taken_as_resolved": "26%"}, "refractive index": {"bar": "missed, with an error in a change of 4.1% among films, against a bar of 3.5% and 19% for predicting no change", "least_change_taken_as_resolved": "7%"}, "dielectric constant κ": {"bar": "missed, with an error in a change of 37% (45% among films), against a bar of 15% and 90% for predicting no change", "least_change_taken_as_resolved": "57%"}, "Tauc gap": {"bar": "missed, with an error in a change of 23%, against a bar of 9% and 39% for predicting no change", "least_change_taken_as_resolved": "26%"}, "mean bond length": {"bar": "missed, with an error in a change of 2.7% among films, against a bar of 2% and 22% for predicting no change", "least_change_taken_as_resolved": "4%"}, "mean coordination number": {"bar": "missed, with an error in a change of 13% (15% among films), against a bar of 10% and 69% for predicting no change", "least_change_taken_as_resolved": "17%"}}}, "known_limit": "In the comparison with measurements, five of nine films with much La or Zr had a calculated κ of 1.6 to 1.8 times the measured one, though two of LaLuO₃ had a third too little. So a rise in κ that comes from adding either may not be real.", "atoms_in_the_cell": {"Hf": 15, "La": 22, "N": 4, "O": 57}, "density_g_per_cm3": 7.476, "youngs_modulus_gpa": 94.452, "mean_coordination": 6.486, "mean_bond_length_angstrom": 2.357, "formation_energy_ev_per_atom": -3.6, "static_dielectric_constant": 25.862, "refractive_index": 2.121, "tauc_gap_ev": 4.471, "bulk_modulus_gpa": 96.804, "shear_modulus_gpa": 35.312, "electronic_dielectric_constant": 4.335, "hse06_gap_between_levels_at_gamma_ev": 3.832, "failures": [], "structure_from_the_learned_potential": {"cubic_cell_side_angstrom": 11.41, "positions_angstrom": {"Hf": [[6.501, 8.878, 0.062], [9.323, 7.269, 11.346], [0.644, 9.32, 0.201], [1.218, 3.432, 8.452], [3.74, 1.205, 3.136], [1.65, 2.034, 5.451], [3.505, 7.0, 0.061], [7.487, 2.264, 3.137], [0.292, 5.024, 5.479], [3.93, 1.133, 8.217], [7.924, 8.75, 2.994], [4.13, 4.338, 9.891], [9.626, 5.576, 7.866], [3.932, 9.234, 2.121], [8.596, 5.399, 4.569]], "La": [[9.569, 1.963, 5.95], [0.438, 7.886, 8.752], [4.196, 9.231, 9.05], [2.644, 9.666, 5.768], [0.647, 5.238, 11.291], [10.796, 3.133, 2.361], [6.36, 11.348, 5.748], [9.11, 11.331, 0.811], [0.204, 11.031, 3.457], [9.822, 8.635, 5.696], [3.057, 6.036, 6.974], [3.299, 4.633, 2.801], [9.41, 2.963, 10.007], [5.634, 7.289, 4.815], [8.459, 10.148, 8.931], [7.13, 4.751, 1.055], [0.161, 0.084, 8.387], [5.462, 3.606, 5.702], [0.755, 7.331, 3.079], [1.886, 1.229, 0.35], [6.523, 6.347, 8.424], [5.586, 1.413, 0.186]], "N": [[5.789, 3.588, 10.762], [8.699, 3.929, 3.244], [4.459, 8.814, 0.084], [1.669, 3.881, 6.593]], "O": [[6.089, 9.15, 2.176], [9.412, 1.114, 3.139], [5.037, 7.542, 7.027], [0.053, 6.362, 7.046], [3.611, 7.042, 2.101], [7.24, 6.922, 11.372], [2.581, 0.284, 4.597], [5.404, 1.74, 7.138], [4.079, 9.035, 4.15], [0.125, 2.823, 11.376], [0.105, 3.132, 4.617], [9.582, 0.547, 9.953], [6.926, 5.355, 5.663], [8.592, 7.04, 6.893], [2.903, 2.611, 9.52], [4.765, 4.614, 7.905], [8.201, 4.445, 8.621], [7.388, 2.043, 5.172], [5.969, 3.638, 2.823], [4.406, 0.217, 9.879], [8.346, 11.354, 6.966], [4.566, 6.435, 9.863], [0.067, 0.634, 5.702], [2.118, 5.144, 9.119], [0.026, 11.065, 1.024], [10.877, 2.241, 8.135], [10.594, 9.543, 7.701], [7.367, 9.282, 4.855], [1.488, 10.391, 10.098], [10.986, 4.564, 9.164], [7.714, 6.819, 3.306], [10.378, 6.423, 4.423], [1.761, 7.613, 10.785], [3.684, 2.384, 1.499], [9.601, 6.963, 9.41], [9.468, 5.212, 0.32], [3.657, 11.174, 1.704], [1.795, 9.183, 1.945], [3.145, 4.975, 0.265], [3.329, 2.781, 4.443], [1.768, 6.068, 4.712], [2.411, 8.329, 7.724], [5.704, 0.885, 3.468], [7.108, 10.793, 11.071], [9.758, 9.436, 3.349], [0.962, 4.949, 2.19], [1.335, 1.56, 2.596], [11.099, 7.436, 0.934], [4.234, 10.756, 7.242], [9.707, 4.437, 6.116], [6.555, 8.733, 9.364], [4.297, 5.479, 4.896], [0.63, 9.051, 4.819], [8.463, 8.903, 0.999], [2.056, 1.288, 7.395], [7.814, 2.031, 1.04], [10.316, 9.163, 10.553]]}}, "structure_relaxed_by_dft": {"cubic_cell_side_angstrom": 11.417, "positions_angstrom": {"Hf": [[6.514, 8.863, 0.05], [9.374, 7.239, 0.002], [0.621, 9.312, 0.218], [1.24, 3.353, 8.413], [3.747, 1.212, 3.125], [1.644, 2.061, 5.393], [3.502, 6.987, 0.06], [7.488, 2.231, 3.12], [0.259, 5.048, 5.508], [3.945, 1.131, 8.196], [7.914, 8.718, 2.99], [4.116, 4.33, 9.876], [9.727, 5.602, 7.996], [3.94, 9.253, 2.095], [8.583, 5.411, 4.566]], "La": [[9.576, 2.021, 5.863], [0.476, 8.011, 8.726], [4.206, 9.236, 9.036], [2.638, 9.695, 5.75], [0.596, 5.265, 11.194], [10.789, 3.191, 2.312], [6.334, 11.32, 5.71], [9.111, 11.32, 0.793], [0.167, 11.052, 3.461], [9.761, 8.728, 5.746], [3.035, 6.029, 6.976], [3.242, 4.637, 2.781], [9.392, 2.905, 10.005], [5.564, 7.29, 4.734], [8.427, 10.122, 8.892], [7.121, 4.718, 0.987], [0.156, 0.124, 8.398], [5.493, 3.635, 5.693], [0.714, 7.365, 3.128], [1.88, 1.227, 0.363], [6.516, 6.367, 8.357], [5.588, 1.395, 0.179]], "N": [[5.765, 3.569, 10.764], [8.73, 3.869, 3.362], [4.46, 8.81, 0.073], [1.652, 3.879, 6.564]], "O": [[6.088, 9.142, 2.175], [9.381, 1.091, 3.116], [4.998, 7.561, 6.951], [0.113, 6.349, 7.106], [3.675, 7.039, 2.108], [7.304, 6.914, 11.268], [2.602, 0.297, 4.591], [5.406, 1.758, 7.114], [4.09, 9.103, 4.133], [0.095, 2.754, 11.374], [0.089, 3.192, 4.593], [9.559, 0.525, 9.92], [6.976, 5.488, 5.762], [8.703, 7.265, 7.427], [2.915, 2.574, 9.523], [4.753, 4.6, 7.888], [8.226, 4.57, 8.752], [7.365, 2.001, 5.158], [6.012, 3.65, 2.81], [4.435, 0.226, 9.864], [8.299, 11.239, 6.88], [4.542, 6.431, 9.851], [0.062, 0.674, 5.647], [2.109, 5.078, 9.092], [0.021, 11.066, 1.024], [10.823, 2.205, 8.038], [10.596, 9.645, 7.698], [7.356, 9.181, 4.875], [1.466, 10.371, 10.105], [11.011, 4.379, 9.152], [7.694, 6.771, 3.25], [10.325, 6.485, 4.496], [1.741, 7.61, 10.8], [3.67, 2.394, 1.497], [10.202, 6.691, 9.711], [9.49, 5.171, 0.466], [3.633, 11.192, 1.679], [1.8, 9.182, 1.941], [3.122, 4.977, 0.236], [3.371, 2.784, 4.438], [1.751, 6.066, 4.708], [2.445, 8.366, 7.693], [5.73, 0.875, 3.381], [7.098, 10.785, 11.095], [9.731, 9.45, 3.37], [0.932, 4.989, 2.145], [1.342, 1.6, 2.647], [11.09, 7.499, 1.029], [4.242, 10.773, 7.218], [9.691, 4.511, 6.19], [6.53, 8.753, 9.367], [4.293, 5.443, 4.874], [0.58, 9.089, 4.875], [8.451, 8.89, 1.015], [2.061, 1.336, 7.37], [7.858, 2.082, 1.0], [10.264, 9.143, 10.57]]}}, "run_times": ["melt and quench on the learned potential PET-MAD-S 1.6 (with VASP's single points, to correct its pressure), 6 runs (98 to 100 atoms): 6,245 to 12,707 s each on 4 vCPUs (AMD EPYC).", "r²SCAN+rVV10 relaxation in VASP, 6 runs (98 to 100 atoms): 895 to 7,930 s each on 16 vCPUs (AMD EPYC, Intel Xeon).", "r²SCAN response to a field in VASP, 4 runs (98 to 100 atoms): 2,625 to 5,876 s each on 16 vCPUs (AMD EPYC).", "r²SCAN+rVV10 force constants in VASP, 4 runs (98 to 100 atoms): 991 to 1,864 s each on 16 vCPUs (AMD EPYC, Intel Xeon).", "r²SCAN+rVV10 elastic constants in VASP, 6 runs (98 to 100 atoms): 1,858 to 8,986 s each on 16 vCPUs (AMD EPYC, Intel Xeon).", "HSE06 levels in VASP, 4 runs (98 to 100 atoms): 350 to 476 s each on 16 vCPUs (Intel Xeon).", "r²SCAN optical spectrum in VASP, 4 runs (98 to 100 atoms): 817 to 1,256 s each on 16 vCPUs (AMD EPYC, Intel Xeon).", "r²SCAN response to a field in VASP (again, by damped steps, as the Born charges had missed their sum rule) (98 atoms): 6,918 s on 16 vCPUs (AMD EPYC)."]}